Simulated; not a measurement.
{"formula": "Sc6Ni2Zn", "space_group": "Immm", "property": "magnetic ground state among collinear orders", "method": {"name": "r²SCAN", "program": "dft", "known_error": "On metals of V to Ni other than oxides and halides in our tests, it told rightly whether a magnet has a net moment or is an antiferromagnet in 82 of 96, made strong magnets' net moments 14% too large on average, and gave moments to 13 of 22 that have no magnetic order. Its competing phases and elements may have used any of our builds. Put on one zero, their energies agreed within 0.13 meV per atom in nine of ten, but about one magnetic run in fifty ended in another state."}, "structure": {"cell": {"a": 8.727, "b": 8.81, "c": 9.146}, "sites": [["Sc", "8l", 0, 0.3011, 0.2386], ["Sc", "8m", 0.2024, 0, 0.1736], ["Sc", "8n", 0.2797, 0.318, 0], ["Ni", "4g", 0, 0.1492, 0], ["Ni", "4i", 0, 0, 0.3747], ["Zn", "2b", 0, 0.5, 0.5], ["Zn", "2d", 0.5, 0, 0.5]], "relaxed_in": "r²SCAN", "starting_structure": "a calculated one from the Alexandria database"}, "values": {"magnetic_order": "none", "kind_of_order_is_decided_in_this_method": true, "net_moment_μB_per_formula_unit": 0.0}, "ground_state": {"method": "r²SCAN", "program": "dft", "energy_above_hull_meV_per_atom": 8}, "notes_on_the_results": {"notes": ["No lower state came from starting with parallel or opposed spins."]}}